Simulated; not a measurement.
{"formula": "ZnSiAsP", "space_group": "I2_12_12_1", "property": "surface energy and band edges", "of": {"face": "(0 0 1)", "terminations": ["ZnSi, with 2 P at 1.28 Å beneath it as cut", "2 As, with ZnSi at 1.40 Å beneath it as cut"]}, "method": {"name": "r²SCAN on a slab", "program": "dft"}, "notes": ["The cut breaks 6.6 Si–As (2.35 Å) and 6.6 Zn–As (2.44 Å) bonds per nm², for the two new faces together.", "The slab's two sides differ, so its energy and stress are their means, and any pair of numbers is in the order of the terminations.", "The slab is bare and stoichiometric. A learned potential (PET-OMat) chose its cut.", "The remaining notes are on the crystal's structure and ground state.", "The gap in r²SCAN is typically 20 to 30% too narrow, by our tests."], "caution": "Some of these results are doubtful; see the notes after them.", "structure": {"cell": {"a": 5.471, "b": 5.509, "c": 10.694}, "sites": [["Zn", "4c", 0, 0.25, 0.1175], ["Si", "4c", 0, 0.25, 0.6213], ["As", "4a", 0.26, 0, 0.25], ["P", "4b", 0.25, 0.5197, 0]], "relaxed_in": "r²SCAN", "starting_structure": "a calculated one from the Materials Project", "slab": {"atoms": 64, "thickness_A": 21.4, "surface_cell": {"a": 7.76, "b": 7.76, "gamma": 89.6}}}, "values": {"mean_surface_energy_J_per_m2": null, "ionisation_energy_eV": null, "electron_affinity_eV": null}, "ground_state": {"method": "r²SCAN", "program": "dft", "energy_above_hull_meV_per_atom": 8, "magnetic_order": "none"}, "notes_on_the_results": {"notes": ["As cut, the slab has an electric field inside, from a polar cut or from charge that passes between its sides, and it wasn't relaxed. Another termination of this face needn't have one. Such a field tilts a slab's levels, and makes its energy depend on its thickness. So its figures are unreliable, and none is given as a value."], "on_the_method": {"known_error": "None applies, since it gives no value."}}, "run_times": {"this_property": ["The learned potential PET-OMat, first guess at the structure, which DFT may not use (8 atoms): 13 s on 4 vCPUs (AMD EPYC).", "The learned potential PET-OMat, screening and relaxations of candidate slabs, 3 runs (at most 128 atoms): from 49 s (1 face) to 3.4 min (14 faces) on 16 vCPUs (Intel Xeon), summing to 5.2 min.", "r²SCAN single point, 14 runs: from 16 s (24 atoms, 16 k-points, cell with vacuum) to 2.1 min (40 atoms, 81 k-points, cell with vacuum) on 16 vCPUs (AMD EPYC), summing to 10 min.", "r²SCAN single point, 5 runs: from 12 s (8 atoms, 112 k-points) to 37 s (48 atoms, 3 k-points, cell with vacuum) on 4 vCPUs (AMD EPYC), summing to 1.8 min.", "r²SCAN relaxation in a fixed cell, 6 runs (cell with vacuum): from 23 s (24 atoms, 9 k-points, 6 steps) to 78 s (64 atoms, 12 k-points, 5 steps) on 16 vCPUs (AMD EPYC), summing to 5.0 min.", "r²SCAN single point with band energies, 3 runs (cell with vacuum): from 50 s (40 atoms, 16 k-points, bands at 20 k-points) to 2.4 min (80 atoms, 8 k-points, bands at 18 k-points) on 16 vCPUs (AMD EPYC), summing to 5.2 min.", "r²SCAN single point with band energies, 2 runs (8 atoms, bands at 1 k-point): 7 s (48 k-points) and 9 s (5×5×5 k-mesh) on 4 vCPUs (AMD EPYC).", "HSE06 single point with band energies (8 atoms, 5×5×5 k-mesh, bands at 3 k-points): 35 s on 16 vCPUs (AMD EPYC).", "HSE06 single point, 3 runs (cell with vacuum): from 2.4 min (24 atoms, 4 k-points) to 20 min (48 atoms, 6 k-points) on 16 vCPUs (AMD EPYC), summing to 32 min.", "Together these used 16 vCPU-hours.", "These runs were for 4 cuts of its faces together."]}}